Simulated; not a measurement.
{"formula": "Nb2Cu", "space_group": "Fmmm", "property": "relaxed structure and formation energy", "method": {"name": "r²SCAN", "program": "dft", "known_error": "On alloys and other crystals with few anions or none in our tests, it missed measured formation enthalpies by 0.05 eV per atom and volumes by 1.5% on average. Its competing phases and elements may have used any of our builds. Put on one zero, their energies agreed within 0.13 meV per atom in nine of ten, but about one magnetic run in fifty ended in another state."}, "notes": ["A learned potential took the relaxation's first steps, and DFT finished it. No distortion of lower symmetry was looked for, except any that an order of spins or orbitals brings, so the crystal may be unstable against one.", "The hull is built from a list of measured and predicted phases of these elements, in the same method. Most of those were relaxed by a learned potential and then loosely by DFT, which in a few left the potential's cell as it was.", "In our tests the cohesive energies of 22 transition metals missed by 0.4 eV per atom on average, and a compound carries its elements' errors in proportion.", "The states at the Fermi level are averaged over about 0.1 eV.", "The formation energy is relative to bcc Nb and fcc Cu.", "Our list of phases has no other structure of this formula, so none was compared."], "structure": {"cell": {"a": 3.535, "b": 4.181, "c": 12.927}, "sites": [["Nb", "8i", 0, 0, 0.3417], ["Cu", "4a", 0, 0, 0]], "relaxed_in": "r²SCAN", "before_relaxation": {"source": "a calculated one from the Alexandria database", "space_group": "Fmmm", "cell": {"a": 3.544, "b": 4.263, "c": 12.999}, "sites": [["Nb", "8i", 0, 0, 0.3402], ["Cu", "4a", 0, 0, 0]]}}, "values": {"formation_energy_eV_per_atom": 0.032, "energy_above_hull_meV_per_atom": 42, "cohesive_energy_eV_per_atom": 5.55, "band_gap_eV": 0.0, "states_at_fermi_level_per_eV_per_atom": 0.78, "unenhanced_sommerfeld_coefficient_mJ_per_K2_per_mol_of_atoms": 1.84, "density_g_per_cm3": 8.67, "volume_Å3_per_atom": 15.92, "magnetic_order": "none", "dimensions_of_bonding": 3, "is_polar": false, "nearest_neighbours_Å": {"Nb–Cu": 2.7}, "neighbours": {"Nb": "4 Cu (2 at 2.70 and 2 at 2.93 Å) and 10 Nb at 2.74 to 3.53 Å", "Cu": "8 Nb (4 at 2.70 and 4 at 2.93 Å) and 4 Cu at 2.74 Å [cuboctahedron]"}, "lowest_mixture_of_other_formulas": [{"formula": "NbCu2", "space_group": "P6/mmm", "share_of_atoms": 0.5, "formation_energy_eV_per_atom": -0.02, "structure_is_by_analogy": true}, {"formula": "Nb", "share_of_atoms": 0.5}], "energy_above_that_mixture_meV_per_atom": 42}, "notes_on_the_results": {"notes": ["The relaxed crystal is itself among the listed phases, one from Alexandria.", "No lower state came from starting with parallel or opposed spins."]}, "run_times": {"relaxation_and_ground_state": ["The learned potential PET-MAD, first guess at the structure, which DFT may not use (3 atoms): 21 s on 4 vCPUs (AMD EPYC).", "r²SCAN single point, 11 runs: from 4 s (3 atoms, 189 k-points, spin-polarised) to 26 s (3 atoms, 648 k-points, spin-polarised, light settings) on 4 vCPUs, summing to 86 s.", "r²SCAN relaxation, 2 runs (3 atoms): 14 s (768 k-points, 5 steps) and 1.9 min (4,608 k-points, 8 steps) on 4 vCPUs (Intel Xeon).", "r²SCAN single point with band energies (3 atoms, 1,125 k-points, bands at 711 k-points): 14 s on 4 vCPUs (Intel Xeon Platinum 8488C).", "Together these used 16 vCPU-minutes."]}}